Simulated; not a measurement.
{"formula": "Y2Cu2O2TeSe", "space_group": "P4mm", "property": "piezoelectric response", "method": {"name": "r²SCAN, from the Berry phases and stresses of strained cells, the Born charges and the vibrations at Γ, at 0 K", "program": "dft", "known_error": "In our tests of r²SCAN on three crystals like wurtzite, d₃₃ was 2 to 20% from the measured one, and a soft crystal's coefficients, or those whose electrons' and atoms' parts largely cancel, can be much further off."}, "notes": ["The coefficients are the independent ones of one domain, in Voigt's notation, with x along a and y in the plane of a and b. e is for a held strain, and d for a free crystal. Both change sign in the inverted crystal.", "The values leave out spin–orbit coupling.", "The remaining notes are on the crystal's structure and ground state.", "r²SCAN puts Cu's and Ag's filled d levels too high, so such a compound's gap is typically 0.6 to 1.1 eV too narrow, and can close.", "With spin–orbit coupling a gap in r²SCAN is usually too narrow, so it needn't be nearer the real one than the gap without."], "caution": "Some of these results are doubtful; see the notes after them.", "values": {"largest_longitudinal_e_C_per_m2": 0.21, "largest_longitudinal_d_pC_per_N": 3.1, "largest_shear_d_pC_per_N": 6.9, "size_of_hydrostatic_d_pC_per_N": 1.4, "largest_longitudinal_g_mV_m_per_N": 19.8, "largest_thickness_coupling_k2_percent": 0.3, "largest_shear_thickness_coupling_k2_percent": 0.6, "largest_clamped_film_e31f_C_per_m2": 0.14, "largest_harvesting_figure_GPa": 0.12, "e_C_per_m2": {"e15": 0.15, "e31": 0.04, "e33": 0.21}, "d_pC_per_N": {"d15": 6.9, "d31": -0.4, "d33": 2.2}, "elastic_constants_GPa": {"C11": 181, "C12": 47.1, "C13": 56.1, "C33": 113, "C44": 22.1, "C66": 44.0}}, "structure": {"cell": {"a": 3.929, "c": 9.057}, "sites": [["Y", "1a", 0, 0, 0], ["Y", "1b", 0.5, 0.5, 0.241], ["Cu", "2c", 0.5, 0, 0.6492], ["O", "2c", 0.5, 0, 0.1207], ["Te", "1a", 0, 0, 0.4505], ["Se", "1b", 0.5, 0.5, 0.8176]], "relaxed_in": "r²SCAN", "starting_structure": "a calculated one from the Open Quantum Materials Database"}, "ground_state": {"method": "r²SCAN", "program": "dft", "energy_above_hull_meV_per_atom": 67, "magnetic_order": "none"}, "notes_on_the_results": {"notes": ["The longitudinal e is largest in size along any direction 23° from c, at +0.21 C/m². Of that, +0.06 comes from the electrons with the atoms held, and +0.15 from the atoms' shifts, to which the vibration at 170 cm⁻¹ (79% Se and 11% Cu, by kinetic energy) gives +0.09.", "A plate's most nearly longitudinal thickness vibration has a coupling k² of up to 0.3%, with the plate's normal along any direction 14° from c. Along it, the static permittivity with the cell held is 15.5, and the stiffness against stretching is 112 GPa. A shear thickness vibration's k² is up to 0.6%, with the normal along any direction normal to c. Its motion is along (x, y, z) = (0.00, 0.00, 1.00) if the normal lies along x, with an e of 0.15 C/m² in size and a stiffness at zero field of 22.1 GPa. The static permittivity along that normal is 20.7.", "In a film that its substrate holds in the plane, the transverse coefficient e₃₁,f, which is the charge on its faces for a stretch in the plane, is up to 0.14 C/m² in size, with the film's normal along any direction 56° from c. With that normal, e₃₁,f is −0.14 C/m² for a stretch along (x, y, z) = (−0.56, 0.00, 0.83) if the normal lies between x and z, against −0.08 for one across that. Of the −0.14, +0.06 comes from the electrons with the atoms held, and −0.20 from the atoms' shifts, to which the vibration at 58 cm⁻¹ (45% Y and 39% Cu, by kinetic energy) gives −0.29. The harvesting figure e₃₁,f²/ε is up to 0.12 GPa, with the normal along (x, y, z) = (0.56, 0.56, 0.62), where the film's relative permittivity is 18.6.", "In size, the largest longitudinal d is 3.1 pC/N, along any direction 45° from c. The largest voltage coefficient g of a plate with electrodes on its faces, which is d over the free crystal's permittivity, both along its normal, is 19.8 mV m/N, along any direction 38° from c. The largest shear coefficient of any cut is 6.9 pC/N in size, with the field along any direction normal to c, and the shear in a plane that contains the field. The hydrostatic coefficient, which is the polarisation that an equal pressure on all sides gives, is 1.4 pC/N in size. For a field along the polar axis, in whichever sense gives the larger result, the least of the three principal strain coefficients is −0.4 pC/N. That is no further from zero than its error of 0.8 pC/N, so its sign isn't settled."]}, "run_times": {"this_property": ["r²SCAN DFPT Γ-point phonons, permittivity and Born charges with their ground state (8 atoms, 100 k-points, further k-points of its own for the field's response): 30 s on 16 vCPUs (AMD EPYC).", "r²SCAN single point with Berry-phase polarisation, 5 runs (8 atoms, 324 k-points): 14 to 33 s each on 4 vCPUs (AMD EPYC), summing to 2.1 min.", "Together these used 17 vCPU-minutes."]}}